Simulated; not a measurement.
{"material": "amorphous SiO₂/largely crystalline HfO₂ with an oxide layer of 50% Gd and 50% Ta", "family": "dipole layers between amorphous silica and largely crystalline hafnia", "design": {"dopant": "Gd", "codopant": "Ta", "share": 50}, "added_cations_1e14_per_cm2": {"Gd": 3.63, "Ta": 3.63}, "method": "Learned potentials made this structure. NEP89 quenched the two films, and PET-MAD relaxed them, and then, with every mass set to 25 u, melted the middle of the stack at 5000 K, held it at 3200 K for 4.5 ps, cooled it to 1400 K in 9 ps and then to 100 K, and relaxed it. r²SCAN in VASP at 420 eV (PAW, Γ point, dipole correction) then relaxed it for up to 12 steps, towards 0.12 eV/Å. Atoms tagged 0 stayed where the potentials put them, and those tagged 2 moved as one body. A threshold shift is the vacuum step of a blank, which is the same stack with a layer of HfO₂, less this stack's. The learned potential is poor for open 4f shells, so it melted Y in place of Gd, and only the DFT relaxation tells the two apart. There Gd is trivalent, with its 4f electrons held in the core, so their levels are left out of the gap. Our DFT code has no PAW file of Eu, Gd or Yb with 4f in the core, so VASP calculated these cells. The undoped ones are our DFT code's.", "check_against_measurements": "This method missed its check: for six elements, differences between mean shifts were 0.32 V off, where 0.25 was allowed and predicting no change gives 0.44. That supports a large change's direction, and not its size. The other quantities are unchecked. Measured with Gd alone, in other stacks: about −0.35 V from a cap of unknown dose, though +0.11 V without the gate's silicon overlayer (Caraveo-Frescas et al., Applied Physics Letters, 2012).", "limits": "There is no silicon channel, gate metal or fixed charge, and the layer was put at the interface by hand. The potentials have no explicit long-range electrostatics. PET-MAD's energies favour large dipoles more than r²SCAN's do, so it probably exaggerates differences between layers. The slab's free faces can set its gap. The melt's height is fixed by an assumed volume for each oxide, which the added thickness mostly repeats.", "note": "This is one small glass. Its step scatters from glass to glass by 0.6 to 1.2 V, depending on the layer, so only the mean of many is a prediction. A state's shares are of its weight inside VASP's PAW spheres, and another division would give other shares.", "zero_of_the_shifts": "The blank only adds HfO₂ to HfO₂, which should shift nothing, yet its vacuum step lies 0.26 ± 0.05 V from that of the stack with no layer, for an unknown cause. So the zero of these shifts is unsure by about that much, and those from the blank were mostly more negative than the measured ones. This layer's mean shift is negative from the blank and positive from the stack with no layer, so the calculation doesn't show which way it moves a threshold.", "threshold_shift_of_all_cells_V": {"mean": -0.164, "standard_error": 0.07, "cells": 128, "mean_from_the_stack_with_no_layer": 0.1}, "r2SCAN": {"vacuum_step_hafnia_less_silica_eV": -1.405, "slab_gap_eV": 4.03, "highest_filled_state_shares": {"O": 0.97, "Si": 0.0, "Hf": 0.01, "Ta": 0.0, "Gd": 0.01}, "lowest_empty_state_shares": {"O": 0.13, "Si": 0.01, "Hf": 0.1, "Ta": 0.72, "Gd": 0.03}, "threshold_shift_V": 0.138, "largest_force_left_eV_per_angstrom": 0.386, "dopants": {"Gd": {"effective_coordination_number": 4.5, "oxygen_bond_angstrom": 2.253, "share_of_its_oxygens_on_Si": 0.73, "share_of_its_oxygens_on_Hf": 0.27}, "Ta": {"effective_coordination_number": 5.87, "oxygen_bond_angstrom": 1.995, "share_of_its_oxygens_on_Si": 0.27, "share_of_its_oxygens_on_Hf": 0.73}}, "Si_O_Si_bridges": 41, "oxygens_on_one_Si": 15, "O_O_bonds": 0}, "structure_from_the_learned_potentials": {"cell_angstrom": [10.5, 10.5, 29.0], "elements": "O O Si O O O O O O Si Si O Si Si Si O O O Si O O O Si O O O Si Si O O Si O O O Si O Si O O Si O O O O O Si O Si O Si Si O O Si Si Si O O O O O Si O O O O Si Si O O O O Hf O O Hf Hf O O Hf O O O Hf O O O O O O O O O Hf O O O Hf Hf O O Hf O Hf O O Hf O Hf O Hf O O O Hf O Hf Hf O O O O O Hf Hf O Hf Hf Hf Hf O O O O O O Hf O O O O Hf O O Ta O O O O O Gd Ta O Gd Gd O O O O O O O Gd Ta O O Ta O", "tags": "011110111000001011111011111000010110111000100010011000110110111011010101211221211111222112112222112221111222212121111222221121121111112211222222111111111111111111111111", "positions_angstrom": [[4.499, 5.243, 7.932], [1.888, 2.588, 9.726], [6.325, 2.532, 10.566], [8.399, 3.28, 14.05], [3.225, 10.103, 11.976], [5.368, 9.921, 7.762], [6.226, 5.529, 12.311], [8.843, 10.244, 11.1], [9.757, 5.815, 10.843], [0.792, 3.009, 8.583], [7.914, 2.068, 6.308], [8.447, 5.785, 8.442], [2.76, 0.124, 5.568], [0.438, 2.083, 5.798], [8.825, 6.654, 9.796], [2.792, 8.955, 5.155], [2.761, 2.211, 12.228], [9.587, 8.1, 9.612], [2.228, 9.291, 14.974], [5.049, 6.357, 10.145], [1.367, 4.336, 11.749], [0.823, 3.657, 5.413], [2.472, 9.232, 10.809], [5.99, 1.175, 9.748], [5.627, 8.096, 12.148], [7.137, 0.833, 12.909], [2.46, 3.334, 11.059], [3.788, 9.513, 7.956], [1.086, 4.467, 7.864], [6.609, 2.054, 5.303], [2.963, 7.455, 5.986], [3.687, 4.19, 10.442], [4.731, 3.863, 5.678], [5.556, 2.508, 11.951], [4.806, 4.905, 9.505], [4.02, 1.155, 5.15], [5.823, 5.183, 13.821], [9.935, 8.14, 12.26], [7.469, 7.039, 10.563], [8.201, 5.135, 6.985], [9.337, 1.757, 5.555], [6.716, 5.608, 6.416], [4.423, 5.781, 14.353], [8.079, 3.522, 7.013], [2.84, 0.066, 7.187], [6.01, 0.874, 8.178], [6.108, 3.88, 9.691], [5.057, 2.26, 5.836], [9.622, 5.495, 6.215], [5.968, 1.948, 13.499], [3.122, 0.836, 13.008], [3.342, 8.028, 7.463], [1.396, 0.926, 5.108], [5.08, 5.308, 6.403], [8.405, 1.026, 11.93], [9.63, 2.243, 14.265], [7.493, 1.018, 7.499], [0.91, 9.75, 10.65], [5.746, 3.538, 14.059], [1.676, 6.366, 6.002], [2.376, 7.688, 11.233], [6.065, 6.835, 11.312], [9.921, 3.113, 9.386], [4.261, 6.503, 5.605], [3.378, 9.558, 9.515], [9.754, 1.685, 12.67], [0.707, 5.04, 6.352], [9.957, 9.048, 10.906], [0.707, 1.94, 7.38], [2.196, 4.693, 16.368], [5.08, 1.998, 7.449], [4.647, 0.932, 13.688], [9.128, 4.738, 22.353], [5.327, 7.594, 19.67], [0.41, 2.729, 18.199], [3.876, 2.152, 23.459], [7.376, 2.153, 23.461], [3.885, 5.05, 18.304], [5.625, 6.101, 23.834], [2.215, 3.629, 18.553], [3.892, 9.904, 18.395], [3.423, 7.512, 17.81], [2.151, 2.232, 20.017], [7.186, 6.646, 19.8], [0.372, 8.875, 22.077], [9.129, 3.296, 23.883], [3.876, 8.874, 22.074], [3.887, 2.502, 18.246], [0.41, 10.32, 18.409], [3.88, 6.153, 21.875], [7.972, 0.226, 18.005], [0.171, 5.218, 17.932], [7.37, 8.873, 22.076], [9.121, 9.987, 22.36], [7.374, 6.154, 21.875], [9.122, 0.853, 23.833], [2.027, 4.986, 20.111], [0.326, 6.396, 19.701], [5.624, 9.991, 22.363], [7.38, 3.624, 22.067], [2.125, 3.294, 23.876], [0.345, 1.256, 19.775], [5.691, 10.306, 20.227], [5.623, 3.824, 18.563], [9.354, 4.927, 20.215], [0.376, 6.155, 21.874], [5.629, 4.741, 22.352], [5.625, 0.856, 23.839], [0.373, 7.398, 23.463], [5.538, 5.076, 20.252], [3.874, 7.399, 23.463], [8.982, 2.279, 19.816], [9.12, 8.542, 23.888], [0.03, 5.959, 14.624], [9.205, 9.029, 18.482], [1.95, 9.479, 16.566], [9.053, 3.852, 18.515], [0.374, 2.151, 23.457], [2.124, 6.099, 23.83], [3.878, 3.623, 22.065], [2.124, 0.852, 23.83], [0.372, 0.904, 21.874], [9.091, 10.225, 20.265], [7.367, 0.971, 19.775], [7.371, 7.398, 23.464], [1.099, 8.363, 14.27], [4.063, 5.887, 16.337], [2.124, 9.986, 22.358], [7.779, 10.488, 15.981], [3.717, 6.434, 19.791], [7.574, 9.153, 14.448], [9.084, 7.467, 19.888], [2.157, 10.241, 20.147], [0.446, 7.842, 18.205], [3.882, 0.904, 21.876], [2.124, 8.542, 23.886], [3.977, 1.0, 19.728], [5.795, 2.276, 19.839], [7.372, 0.904, 21.877], [0.376, 3.624, 22.063], [5.621, 8.545, 23.892], [2.128, 4.738, 22.352], [9.125, 6.101, 23.832], [5.627, 3.298, 23.878], [7.164, 3.612, 15.701], [9.342, 1.045, 15.254], [0.423, 3.131, 14.747], [7.275, 2.864, 17.58], [5.572, 7.135, 16.618], [7.216, 8.256, 18.412], [9.724, 3.748, 11.299], [2.003, 9.058, 18.442], [7.365, 5.176, 18.501], [1.073, 6.608, 12.39], [5.466, 9.198, 13.915], [9.006, 4.157, 16.389], [3.655, 8.564, 14.82], [5.863, 9.813, 16.475], [7.93, 2.316, 10.982], [7.082, 5.428, 14.84], [6.636, 1.733, 15.157], [5.448, 4.31, 16.512], [9.446, 8.046, 14.55], [5.354, 8.574, 17.787], [2.209, 0.318, 14.245], [9.147, 8.986, 16.457], [0.343, 4.672, 15.893], [2.085, 7.614, 19.986]]}, "structure_after_r2SCAN": {"cell_angstrom": [10.5, 10.5, 29.0], "elements": "O O Si O O O O O O Si Si O Si Si Si O O O Si O O O Si O O O Si Si O O Si O O O Si O Si O O Si O O O O O Si O Si O Si Si O O Si Si Si O O O O O Si O O O O Si Si O O O O Hf O O Hf Hf O O Hf O O O Hf O O O O O O O O O Hf O O O Hf Hf O O Hf O Hf O O Hf O Hf O Hf O O O Hf O Hf Hf O O O O O Hf Hf O Hf Hf Hf Hf O O O O O O Hf O O O O Hf O O Ta O O O O O Gd Ta O Gd Gd O O O O O O O Gd Ta O O Ta O", "tags": "011110111000001011111011111000010110111000100010011000110110111011010101211221211111222112112222112221111222212121111222221121121111112211222222111111111111111111111111", "positions_angstrom": [[4.499, 5.243, 7.932], [1.952, 2.611, 9.67], [6.269, 2.565, 10.513], [8.547, 3.467, 13.863], [3.415, 10.215, 11.892], [5.368, 9.921, 7.762], [6.572, 5.756, 12.058], [8.846, 10.365, 10.958], [9.694, 5.995, 10.761], [0.792, 3.009, 8.583], [7.914, 2.068, 6.308], [8.447, 5.785, 8.442], [2.76, 0.124, 5.568], [0.438, 2.083, 5.798], [8.836, 6.836, 9.656], [2.792, 8.955, 5.155], [2.736, 2.28, 12.209], [9.72, 8.225, 9.49], [2.021, 9.257, 14.907], [5.06, 6.428, 10.08], [1.253, 4.358, 11.679], [0.823, 3.657, 5.413], [2.532, 9.314, 10.833], [5.946, 1.18, 9.743], [5.638, 8.243, 11.989], [7.217, 1.023, 12.905], [2.402, 3.389, 11.032], [3.788, 9.513, 7.956], [1.086, 4.467, 7.864], [6.609, 2.054, 5.303], [2.963, 7.455, 5.986], [3.619, 4.327, 10.488], [4.731, 3.863, 5.678], [5.5, 2.568, 11.897], [4.755, 4.958, 9.509], [4.02, 1.155, 5.15], [6.121, 5.476, 13.577], [9.826, 8.247, 12.15], [7.446, 7.395, 10.235], [8.201, 5.135, 6.985], [9.337, 1.757, 5.555], [6.716, 5.608, 6.416], [4.797, 6.246, 14.074], [8.079, 3.522, 7.013], [2.84, 0.066, 7.187], [6.01, 0.874, 8.178], [6.029, 3.909, 9.654], [5.057, 2.26, 5.836], [9.622, 5.495, 6.215], [5.996, 2.115, 13.442], [3.208, 0.923, 12.946], [3.342, 8.028, 7.463], [1.396, 0.926, 5.108], [5.08, 5.308, 6.403], [8.421, 1.127, 11.83], [9.7, 2.342, 14.098], [7.493, 1.018, 7.499], [0.967, 9.851, 10.699], [5.956, 3.838, 13.828], [1.676, 6.366, 6.002], [2.449, 7.806, 11.355], [6.139, 7.044, 11.097], [9.948, 3.112, 9.424], [4.261, 6.503, 5.605], [3.38, 9.562, 9.499], [9.804, 1.762, 12.52], [0.707, 5.04, 6.352], [9.975, 9.177, 10.823], [0.707, 1.94, 7.38], [2.319, 4.993, 16.067], [5.08, 1.998, 7.449], [4.685, 1.082, 13.697], [9.139, 5.127, 22.055], [5.339, 7.964, 19.51], [0.482, 3.104, 17.868], [3.888, 2.541, 23.16], [7.388, 2.542, 23.162], [3.928, 5.495, 17.954], [5.637, 6.49, 23.536], [2.269, 4.043, 18.268], [3.867, 10.357, 18.185], [3.462, 7.958, 17.67], [2.188, 2.622, 19.703], [7.204, 7.027, 19.538], [0.384, 9.264, 21.779], [9.14, 3.685, 23.584], [3.887, 9.263, 21.776], [3.938, 2.94, 17.976], [0.384, 10.684, 18.174], [3.892, 6.542, 21.577], [7.938, 0.549, 17.692], [0.278, 5.547, 17.693], [7.382, 9.262, 21.778], [9.132, 10.376, 22.062], [7.386, 6.543, 21.577], [9.133, 1.242, 23.535], [2.085, 5.363, 19.835], [0.342, 6.762, 19.436], [5.635, 10.38, 22.065], [7.392, 4.013, 21.769], [2.137, 3.683, 23.578], [0.384, 1.643, 19.487], [5.727, 10.69, 19.898], [5.647, 4.234, 18.267], [9.385, 5.308, 19.95], [0.388, 6.544, 21.576], [5.64, 5.13, 22.054], [5.636, 1.245, 23.541], [0.384, 7.786, 23.165], [5.536, 5.45, 19.952], [3.886, 7.788, 23.165], [9.044, 2.645, 19.525], [9.132, 8.931, 23.59], [0.113, 5.949, 14.368], [9.2, 9.383, 18.226], [1.93, 9.796, 16.421], [9.096, 4.231, 18.283], [0.386, 2.54, 23.159], [2.136, 6.488, 23.532], [3.89, 4.012, 21.767], [2.136, 1.241, 23.532], [0.384, 1.293, 21.576], [9.062, 10.608, 19.98], [7.398, 1.367, 19.451], [7.382, 7.787, 23.166], [0.77, 8.483, 14.282], [4.055, 6.416, 15.98], [2.136, 10.375, 22.06], [7.703, 10.642, 15.696], [3.739, 6.8, 19.517], [7.349, 9.219, 14.276], [9.095, 7.827, 19.62], [2.134, 10.648, 19.917], [0.442, 8.207, 17.988], [3.894, 1.293, 21.578], [2.136, 8.93, 23.588], [4.023, 1.454, 19.456], [5.809, 2.668, 19.558], [7.383, 1.293, 21.579], [0.388, 4.013, 21.765], [5.633, 8.934, 23.594], [2.14, 5.127, 22.054], [9.136, 6.49, 23.534], [5.638, 3.687, 23.58], [7.26, 3.89, 15.533], [9.31, 1.15, 15.053], [0.528, 3.147, 14.633], [7.328, 3.207, 17.421], [5.581, 7.54, 16.45], [7.204, 8.643, 18.232], [9.552, 3.928, 11.28], [1.996, 9.423, 18.29], [7.422, 5.56, 18.246], [0.962, 6.666, 12.261], [5.203, 9.039, 13.888], [9.071, 4.447, 16.19], [3.296, 8.166, 14.882], [5.748, 10.137, 16.231], [7.875, 2.387, 10.888], [7.392, 5.754, 14.572], [6.654, 2.03, 15.071], [5.596, 4.716, 16.225], [9.106, 7.908, 14.41], [5.33, 9.003, 17.673], [2.323, 0.185, 14.087], [9.008, 9.135, 16.229], [0.461, 4.747, 15.691], [2.09, 7.976, 19.772]]}, "run_times": ["melt and quench of 2 cells with the learned potential PET-MAD, 64 runs (168 atoms): 2,312 to 5,656 s each on 4 vCPUs (AMD EPYC, Intel Xeon).", "r²SCAN relaxation in VASP, 128 runs (168 atoms): 1,260 to 5,704 s each on 16 vCPUs (AMD EPYC, Intel Xeon).", "HSE06 single point in VASP, 4 runs (168 atoms): 2,047 to 4,325 s each on 16 vCPUs (AMD EPYC)."]}